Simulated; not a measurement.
{"formula": "BiB3O6", "space_group": "Pca2_1", "property": "vacancy", "of": {"defect": "B vacancy", "site": ["B", "4a", 0.0016, 0.8245, 0.0808], "charge": 0}, "method": {"name": "r²SCAN supercell, relaxed in a fixed cell", "program": "dft", "known_error": "In 25 pure metals the vacancy's energy was 0.3 eV from the measured one on average and up to 1.1 eV off, and five vacancies other than O's in compounds with a gap were 0.2 to 1.1 eV too low; no alloy or metallic compound was checked, and of magnetic compounds only two oxides, whose O vacancies were 0.3 and 0.9 eV too high."}, "notes": ["It is in a supercell of 160 atoms that repeats every 8.9 Å.", "In the compound the chemical potential of B is at most its element's, and wherever it is lower, the vacancy costs less by as much.", "Only the neutral defect was calculated, though in a crystal with a gap a charged one may cost less.", "An element's sites are numbered in the order in which the structure lists them.", "The values leave out spin–orbit coupling.", "The remaining notes are on the crystal's structure and ground state.", "With spin–orbit coupling a gap in r²SCAN is usually too narrow, so it needn't be nearer the real one than the gap without."], "caution": "Some of these results are doubtful; see the notes after them.", "values": {"formation_energy_with_its_atom_put_in_its_element_eV": 9.62, "the_same_with_no_atom_moved_eV": 11.69, "element_as": "α-rhombohedral B (space group R-3m)", "change_of_net_moment_muB": 1.0}, "structure": {"cell": {"a": 18.464, "b": 4.461, "c": 4.288}, "sites": [["Bi", "4a", 0.1622, 0.1548, 0], ["B", "4a", 0.0016, 0.8245, 0.0808], ["B", "4a", 0.0723, 0.6717, 0.5529], ["B", "4a", 0.2128, 0.634, 0.5298], ["O", "4a", 0.0181, 0.8722, 0.7263], ["O", "4a", 0.0602, 0.3617, 0.628], ["O", "4a", 0.0679, 0.7365, 0.2231], ["O", "4a", 0.1458, 0.7572, 0.6621], ["O", "4a", 0.2116, 0.3093, 0.5374], ["O", "4a", 0.2244, 0.7466, 0.2114]], "relaxed_in": "r²SCAN", "starting_structure": "a calculated one from the Materials Project"}, "ground_state": {"method": "r²SCAN", "program": "dft", "energy_above_hull_meV_per_atom": 0, "magnetic_order": "none"}, "notes_on_the_results": {"notes": ["Of the sites that DFT relaxed, the cheapest is B1.", "Relaxing moves the nearest atoms: 4 O by between 0.24 Å inwards and 0.19 Å outwards. That counts only the distance from the site, and the whole move is up to 0.84 Å. The distances that shorten by 0.4 Å or more, to under 3.6 Å, are 1 O–O from 2.44 to 1.33 Å, 1 B–O from 3.25 to 2.43 Å, 1 B–O from 3.05 to 2.51 Å, 1 B–O from 3.20 to 2.73 Å, 1 O–O from 3.15 to 2.51 Å, 1 O–O from 3.12 to 2.72 Å and 4 more, which may include new bonds.", "The crystal's gap in r²SCAN is 4.51 eV, and the vacancy leaves 1.0 empty states in it, about 1.1 eV above the valence band.", "Many real oxides, nitrides and halides trap a hole on one or two anions beside a cation's vacancy, and a functional without exact exchange tends to spread it. So such a vacancy's empty levels may lie much deeper in the gap, and nothing here shows that it is a shallow acceptor.", "A learned potential (PET-OMat) gave DFT its first guesses. It also pushed the atoms around this vacancy to look for other minima, and the lowest that it reached in that way led DFT to the same energy as another starting structure. From the undistorted crystal, DFT reached the same energy. 16 further starting structures for DFT, on two of the sites, had a new bond between two of the vacancy's anions, or one anion moved into the empty site. Those gave no clearly lower form. Also relaxed: B3 from a starting structure with bonded anions, 0.07 eV higher (its largest move is O's 1.02 Å, its shortest new contact is O–O at 1.40 Å and its highest filled level lies about 0.5 eV above the valence band); B3 from a pushed guess, 0.25 eV higher (its largest move is O's 0.78 Å and its shortest new contact is O–O at 1.38 Å); B1 from a starting structure with bonded anions, 0.45 eV higher (its largest move is O's 0.65 Å and its shortest new contact is O–O at 1.38 Å); B1 from a starting structure with bonded anions, 0.88 eV higher; B3 from a starting structure with bonded anions, 1.13 eV higher; B1 from a starting structure with an anion in the empty site, 1.19 eV higher; B3 from a starting structure with an anion in the empty site, 1.37 eV higher; B3 from a starting structure with bonded anions, 1.39 eV higher; B3 from its first guess, 1.42 eV higher. A further site was relaxed only with that potential, which can't rule out B2.", "The remaining notes are on the crystal's structure and ground state.", "Without spin–orbit coupling, a wide gap in r²SCAN of an oxide of Bi is typically within about 10% of the measured edge of absorption."]}, "run_times": {"this_property": ["Choice of a supercell: 2 s on 16 vCPUs (AMD EPYC).", "The learned potential PET-OMat, relaxations of a supercell with a vacancy (159 atoms, 3 defect positions): 3.8 min on 16 vCPUs (Intel Xeon).", "r²SCAN relaxation in a fixed cell, 45 runs (9 k-points): from 45 s (160 atoms, 7 steps) to 13 min (159 atoms, spin-polarised, 11 steps) on 16 vCPUs, summing to 3.6 h.", "r²SCAN single point, 49 runs: from 19 s (40 atoms, 72 k-points) to 3.6 min (159 atoms, 9 k-points, spin-polarised) on 16 vCPUs, summing to 96 min.", "r²SCAN single point (40 atoms, 36 k-points): 28 s on 4 vCPUs (Intel Xeon).", "Together these used 84 vCPU-hours.", "Its runs, timed or not, include those on the perfect crystal, but not any shared ones behind its element's energy."]}}